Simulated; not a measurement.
{"formula": "NH4ZrF5·H2O", "space_group": "P2_1/c", "property": "refractive index and optical absorption", "method": {"name": "r²SCAN+rVV10 by independent particles, moved to HSE06's gap, without excitons, local fields, phonons or spin–orbit coupling", "program": "dft", "known_error": "In our tests on 54 crystals with direct gaps over 1.2 eV, it missed the refractive index measured below the gap by 3% on average, while Abbe numbers were about a quarter too high, and absorption near the edge was often only half the measured."}, "notes": ["Local fields would lower the index and the absorption most for light polarised perpendicular to its chains.", "The onsets share the error of HSE06's gap. In our tests on 19 crystals other than halides to which it gave over 6 eV, HSE06 missed the measured gap, mostly an edge of absorption, by 0.65 eV on average, and was usually too narrow.", "The remaining notes are on the crystal's structure and ground state.", "The gap in r²SCAN+rVV10 is typically 20 to 30% too narrow, by our tests."], "structure": {"cell": {"a": 6.703, "b": 7.45, "c": 11.175, "beta": 112.54}, "sites": [["N", "4e", 0.0875, 0.0681, 0.3588], ["H", "4e", 0.0441, 0.5924, 0.1177], ["H", "4e", 0.1362, 0.5644, 0.8725], ["H", "4e", 0.0402, 0.1005, 0.2627], ["H", "4e", 0.2095, 0.1516, 0.413], ["H", "4e", 0.4757, 0.5475, 0.1954], ["H", "4e", 0.5064, 0.6605, 0.8069], ["Zr", "4e", 0.2783, 0.5555, 0.5456], ["O", "4e", 0.4264, 0.553, 0.7637], ["F", "4e", 0.006, 0.5764, 0.5957], ["F", "4e", 0.1899, 0.7049, 0.3818], ["F", "4e", 0.2888, 0.6806, 0.1081], ["F", "4e", 0.2996, 0.2036, 0.1067], ["F", "4e", 0.3955, 0.1042, 0.9164]], "relaxed_in": "r²SCAN+rVV10", "starting_structure": "a measured one from the Crystallography Open Database"}, "values": {"refractive_index_at_long_wavelengths": 1.5, "electronic_permittivity": 2.24, "refractive_index_at_589_nm": 1.51, "refractive_index_at_589_nm_by_polarisation": {"at 27° from a": 1.49, "at 49° from c": 1.51, "along b": 1.53}, "birefringence_at_long_wavelengths": 0.037, "birefringence_at_589_nm": 0.038, "abbe_number": 83, "onset_of_direct_absorption_at_1_per_μm_eV": 8.12, "onset_above_band_gap_eV": 0.03, "onset_of_direct_absorption_at_10_per_μm_eV": 8.2, "direct_absorption_at_589_nm_per_μm": 0, "efficiency_of_an_ideal_solar_cell_0.5_μm_thick_by_direct_absorption_percent": 0.0}, "ground_state": {"method": "r²SCAN+rVV10", "program": "dft", "energy_above_hull_meV_per_atom": 0, "magnetic_order": "none"}, "notes_on_the_results": {"notes": ["Every transition is moved up by 1.49 eV, which makes the least direct gap 8.09 eV, as in HSE06. That is also its band gap.", "The transition across r²SCAN+rVV10's least direct gap, at Γ, is forbidden or nearly so: its Kane energy 2|p|²/m is under 0.01 eV. The first transition at that point whose mean Kane energy is 1 eV or more lies 1.04 eV higher.", "Some polarisation reaches 1 per μm at 8.10 eV, and at 8.55 eV all of them do, a spread of 0.45 eV. The first polarisation lies along c and the last along b, 90° apart. In between, the strongest absorption falls back to 0.33 per μm, at 8.47 eV.", "Up to 15 eV, the mean ε₂, smoothed, has peaks of 0.21 at 8.2 eV, 1.0 at 9.1 eV, 3.0 at 11.7 eV and 3.2 at 12.4 eV."]}, "run_times": {"this_property": ["HSE06 single point with band energies (56 atoms, 12 k-points, bands at 7 k-points): 69 s on 16 vCPUs (AMD EPYC).", "r²SCAN+rVV10 single point with independent-particle optics, 2 runs (56 atoms, 36 k-points): 33 s (1 k-point for the optics, 121 empty bands) and 11 min (165 empty bands) on 16 vCPUs (AMD EPYC).", "Together these used 3.5 vCPU-hours."]}}